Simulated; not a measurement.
{"formula": "Ba3YMo2O9", "space_group": "Cm", "property": "relaxed structure and formation energy", "method": {"name": "r²SCAN+U (U = 2.7 eV on Mo)", "program": "dft", "known_error": "On oxides and halides with a U in our tests, it missed measured formation enthalpies by 0.03 eV per atom and volumes by 1% on average. Its competing phases and elements may have used any of our builds. Put on one zero, their energies agreed within 0.13 meV per atom in nine of ten, but about one magnetic run in fifty ended in another state."}, "notes": ["A learned potential took the relaxation's first steps, and DFT finished it. No distortion of lower symmetry was looked for, except any that an order of spins or orbitals brings, so the crystal may be unstable against one.", "The hull is built from a list of measured and predicted phases of these elements, in the same method. Most of those were relaxed by a learned potential and then loosely by DFT, which in a few left the potential's cell as it was.", "The energies of the metals with a U, and of O₂, F₂ and Cl₂, each have a shift that is fitted to measured formation enthalpies.", "A label such as Ba1 counts that element's sites, in the structure's order.", "The formation energy is relative to bcc Ba, hcp Y (ferromagnetic in r²SCAN, unlike the real metal; the moments lower that metal by about 40 meV per Y atom), Mo's fitted energy and O₂'s fitted energy.", "Its gap is called direct or indirect in the zone of the magnetic cell, which is twice as large as the crystal's primitive cell and folds its bands.", "The gap in r²SCAN+U may be too narrow, but a U on Mo or W can also open a gap in a crystal that is really a metal.", "r²SCAN+U can choose the wrong magnetic order, or give one to a crystal that really has none.", "With a U, an order of the d orbitals can distort a crystal far more than it really does."], "caution": "Some of these results are doubtful; see the notes after them.", "values": {"formation_energy_eV_per_atom": -2.94, "energy_above_hull_meV_per_atom": 0, "band_gap_eV": 1.18, "gap_is_direct": false, "least_direct_gap_eV": 1.24, "density_g_per_cm3": 6.4, "volume_Å3_per_atom": 14.46, "magnetic_order": "antiferromagnetic", "kind_of_order_is_decided_in_this_method": true, "net_moment_μB_per_formula_unit": 0.0, "dimensions_of_bonding": 3, "is_polar": true, "nearest_neighbours_Å": {"Mo–O": 1.91, "Y–O": 2.16, "Ba–O": 2.86}, "neighbours": {"Ba1, Ba2 and Ba3": "12 O at 2.86 to 3.03 Å [BaO₁₂ cuboctahedron]", "Y": "6 O (1 at 2.16, 4 at 2.22 and 1 at 2.29 Å) [YO₆ octahedron]", "Mo1": "6 O at 1.97 to 2.19 Å [MoO₆ octahedron, uneven bonds]", "Mo2": "6 O at 1.91 to 2.06 Å [MoO₆ octahedron]", "O1, O3, O4 and O6": "1 Mo at 1.91 to 2.02 Å, 1 Y at 2.16 to 2.29 Å and 4 Ba at 2.88 to 3.02 Å", "O2": "2 Mo at 1.93 and 2.19 Å (176° apart) and 4 Ba (1 at 2.86, 2 at 2.95 and 1 at 3.03 Å)", "O5": "2 Mo at 2.06 Å (178° apart) and 4 Ba at 2.91 to 2.96 Å"}, "shortest_distances_of_other_pairs_Å": {"Ba–Mo": 3.54, "Ba–Y": 3.58}, "lowest_mixture_of_other_formulas": [{"formula": "Ba2YMoO6", "space_group": "C2/m", "share_of_atoms": 0.667, "formation_energy_eV_per_atom": -3.088, "structure_is_by_analogy": true}, {"formula": "BaMoO3", "space_group": "P4/mmm", "share_of_atoms": 0.333, "formation_energy_eV_per_atom": -2.641, "structure_is_by_analogy": true}], "energy_above_that_mixture_meV_per_atom": -1}, "structure": {"cell": {"a": 10.206, "b": 5.887, "c": 7.222, "beta": 90.05}, "sites": [["Ba", "2a", 0, 0, 0], ["Ba", "2a", 0.3293, 0, 0.3373], ["Ba", "2a", 0.664, 0, 0.6736], ["Y", "2a", 0.9982, 0, 0.5045], ["Mo", "2a", 0.3306, 0, 0.8421], ["Mo", "2a", 0.664, 0, 0.164], ["O", "2a", 0.169, 0, 0.6811], ["O", "2a", 0.5115, 0, 0.0056], ["O", "2a", 0.8158, 0, 0.3196], ["O", "4b", 0.0826, 0.2643, 0.3204], ["O", "4b", 0.2501, 0.2487, 0.0067], ["O", "4b", 0.4074, 0.2371, 0.6832]], "relaxed_in": "r²SCAN+U (U = 2.7 eV on Mo)", "before_relaxation": {"source": "a calculated one from the Alexandria database", "space_group": "P-3m1", "cell": {"a": 5.984, "c": 7.272}, "sites": [["Ba", "1a", 0, 0, 0], ["Ba", "2d", "1/3", "2/3", 0.3291], ["Y", "1b", 0, 0, 0.5], ["Mo", "2d", "1/3", "2/3", 0.8386], ["O", "3e", 0.5, 0, 0], ["O", "6i", 0.1744, 0.8256, 0.6822]]}}, "notes_on_the_results": {"notes": ["The crystal's relaxation began in space group P-3m1 with 15 atoms in the primitive cell, and didn't keep that symmetry.", "Through its 12 O, Ba1 shares faces with 6 Ba, 2 Y and 6 Mo, and corners with 12 Ba. Through their 12 O, Ba2 and Ba3 each share faces with 6 Ba, 3 Y and 5 Mo, and corners with 12 Ba. Through its 6 O, Y shares faces with 8 Ba, and corners with 6 Mo. Through its 6 O, each Mo shares faces with 8 Ba, and corners with 3 Y and 3 Mo (Mo–O–Mo 176 to 178°).", "Another structure of this formula, one built by analogy with a form of Ba₃YRu₂O₉, in space group P-3m1, lies 41 meV per atom above the crystal.", "Occupations of the d shells' natural orbitals, out of 1 for each spin, with U = 2.7 eV on Mo: Mo1, majority 0.94 × 2, 0.37, 0.35, 0.33 and minority 0.34, 0.32, 0.23, 0.19, 0.18; Mo2, majority 0.95, 0.40, 0.38 × 2, 0.37 and minority 0.37, 0.36, 0.31 × 2, 0.23.", "The electrons with a U may settle in several states, and this is the lowest that a search found in this cell. The orbitals with a U have less symmetry than the starting structure, and the atoms were free to follow."]}, "run_times": {"relaxation_and_ground_state": ["The learned potential PET-MAD, first guess at the structure, which DFT may not use (15 atoms): 12 s on 4 vCPUs (AMD EPYC).", "r²SCAN+U single point, 7 runs: from 16 s (15 atoms, 4×4×4 k-mesh, spin-polarised) to 30 s (30 atoms, 18 k-points, spin-polarised, light settings) on 4 vCPUs (AMD EPYC), summing to 2.7 min.", "r²SCAN+U single point, 17 runs (spin-polarised): from 10 s (15 atoms, 96 k-points, light settings) to 72 s (30 atoms, 72 k-points, light settings) on 16 vCPUs (AMD EPYC), summing to 8.8 min.", "r²SCAN+U search for the lowest filling of the orbitals, 3 runs (spin-polarised, light settings): from 28 s (30 atoms, 8 k-points) to 2.4 min (15 atoms, 18 k-points) on 4 vCPUs (AMD EPYC), summing to 5.2 min.", "r²SCAN+U single point, 2 runs (15 atoms, 4×4×4 k-mesh, spin-polarised): 81 to 89 s each on 4 vCPUs (AMD EPYC).", "r²SCAN+U relaxation, 6 runs (spin-polarised): from 22 s (15 atoms, 100 k-points, 9 steps) to 53 s (30 atoms, 24 k-points, 10 steps) on 16 vCPUs (AMD EPYC), summing to 3.8 min.", "r²SCAN+U single point with band energies, 2 runs (30 atoms, 90 k-points, spin-polarised): 90 s (bands at 74 k-points) and 96 s (bands at 31 k-points) on 16 vCPUs (AMD EPYC).", "Together these used 4.9 vCPU-hours."]}}